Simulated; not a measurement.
{"formula": "Na2LiIrO4", "space_group": "P2/m", "property": "effective masses", "method": {"name": "r²SCAN without spin–orbit coupling or phonons, as the bare bands' conductivity masses, averaged over each edge's carriers at 300 K", "program": "The DFT code and BoltzTraP2 26.3.1"}, "notes": ["A carrier's mass is the harmonic mean over directions.", "The distance to the next band is the least at one k-point, among the states within 0.1 eV of the edge.", "Spin–orbit coupling on its heavy atoms can change the masses markedly.", "The moments are held in their order, which a real crystal may have lost at 300 K. Another order, even of nearly the same energy, can halve or double a heavy mass.", "The remaining notes are on the crystal's structure and ground state.", "With spin–orbit coupling a gap in r²SCAN is usually too narrow, so it needn't be nearer the real one than the gap without.", "The magnetic orders were compared without spin–orbit coupling, which is strong on Ir, and can change which is lowest.", "r²SCAN can choose the wrong magnetic order, or give one to a crystal that really has none."], "caution": "Some of these results are doubtful; see the notes after them.", "structure": {"cell": {"a": 5.176, "b": 3.139, "c": 5.478, "beta": 108.05}, "sites": [["Na", "1a", 0, 0, 0], ["Na", "1e", 0.5, 0.5, 0], ["Li", "1f", 0, 0.5, 0.5], ["Ir", "1g", 0.5, 0, 0.5], ["O", "2m", 0.2659, 0, 0.7076], ["O", "2n", 0.2815, 0.5, 0.301]], "relaxed_in": "r²SCAN", "starting_structure": "a calculated one from the Alexandria database"}, "values": {"electron_mass_mₑ": 8.9, "electron_masses_by_direction_mₑ": {"along b": 4.7, "at 7° from [101]": 11, "at 3° from [10−1]": 30}, "electron_density_of_states_mass_mₑ": 6.5, "effective_density_of_conduction_states_at_300_K_per_cm3": 4.2e+20, "distance_to_the_next_conduction_band_of_its_spin_eV": 0.08, "hole_mass_mₑ": 2.7, "hole_masses_by_direction_mₑ": {"along [10−1]": 2.1, "along b": 2.9, "at 2° from [101]": 3.4}, "hole_density_of_states_mass_mₑ": 2.4, "effective_density_of_valence_states_at_300_K_per_cm3": 9.3e+19, "distance_to_the_next_valence_band_of_its_spin_eV": 0.14}, "ground_state": {"method": "r²SCAN", "program": "dft", "energy_above_hull_meV_per_atom": 0, "magnetic_order": "antiferromagnetic"}, "notes_on_the_results": {"notes": ["The gap of these bands, 0.89 eV, is well under HSE06's, 2.14, so their edges may be other states than the real ones, or have other shapes.", "The magnetic cell is twice as large as the crystal's primitive cell. That folds the bands, so the next band can be the same one, brought from another wavevector.", "The remaining notes are on the crystal's structure and ground state.", "Without a U, the gap in r²SCAN of a compound with moments on an open d shell can be several times too narrow.", "By the formula's charges, its Ir has four 5d electrons, and in an octahedron spin–orbit coupling usually leaves such an ion with no moment (J = 0). So the real crystal may well have no moments on Ir, and no order of them. In our tests K₂OsBr₆ and Ba₂YIrO₆ kept their moments even with the coupling, though both are really non-magnetic (Warzanowski et al., doi:10.1103/PhysRevB.108.125120, 2023; and Hammerath et al., arXiv:1707.06027, 2017)."], "on_the_method": {"known_error": "We have no test on magnets or on bands as narrow as its electrons', whose masses depend strongly on the functional, and whose real carriers often hop as small polarons."}}, "run_times": {"this_property": ["r²SCAN single point with band energies, 5 runs (16 atoms, 216 k-points, spin-polarised): from 9 s (bands at 5 k-points) to 24 s (bands at 320 k-points) on 16 vCPUs (AMD EPYC), summing to 86 s.", "BoltzTraP2, band interpolation and Boltzmann transport (16 atoms, 10 bands, 353 irreducible k-points): 9 s on 4 vCPUs (Intel Xeon).", "Together these used 24 vCPU-minutes."]}}